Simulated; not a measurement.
{"formula": "KLiThTe3", "space_group": "Cmcm", "property": "electric field gradients and quadrupole couplings", "method": {"name": "r²SCAN+rVV10", "program": "dft", "known_error": "In our tests on 74 crystals, 83 quadrupole couplings of various elements lay typically 10% from the measured ones, and within 25% four times in five, though small ones can be far off."}, "notes": ["The gradients are for atoms at rest. Vzz is the tensor's principal value of largest size. A coupling is the size of eQVzz/h, for the isotope's tabulated quadrupole moment Q (Stone, IAEA, INDC(NDS)-0833, 2021). A site's number counts its element's sites in the structure's order.", "Spin–orbit coupling is left out, which can move the gradients at and beside Th and Te. In our tests it moved some heavy elements' by next to nothing, and Bi's in Bi₂Se₃ by over half.", "We haven't compared a gradient at Th with measurement, so the known error doesn't cover it.", "The remaining notes are on the crystal's structure and ground state.", "The gap in r²SCAN+rVV10 is typically 20 to 30% too narrow, by our tests.", "With spin–orbit coupling a gap in r²SCAN+rVV10 is usually too narrow, so it needn't be nearer the real one than the gap without."], "caution": "Some of these results are doubtful; see the notes after them.", "structure": {"cell": {"a": 4.563, "b": 15.062, "c": 11.871}, "sites": [["K", "4c", 0, 0.2527, 0.25], ["Li", "4c", 0, 0.5338, 0.25], ["Th", "4a", 0, 0, 0], ["Te", "4c", 0, 0.9312, 0.25], ["Te", "8f", 0, 0.3647, 0.5579]], "relaxed_in": "r²SCAN+rVV10", "starting_structure": "a calculated one from the Open Quantum Materials Database"}, "values": {"sites": {"K": {"Vzz_1e21_V_per_m2": 0.28, "asymmetry": 0.82, "isotope": "39K", "quadrupole_coupling_size_MHz": 0.402, "highest_NQR_line_MHz": 0.222}, "Li": {"Vzz_1e21_V_per_m2": -0.033, "asymmetry": 0.46, "Vzz_axis": "along c", "isotope": "7Li", "quadrupole_coupling_size_MHz": 0.031, "highest_NQR_line_MHz": 0.016}, "Th": {"Vzz_1e21_V_per_m2": 8.23, "asymmetry": 0.93, "isotope": "229Th", "quadrupole_coupling_size_MHz": 619, "highest_NQR_line_MHz": 165}, "Te1": {"Vzz_1e21_V_per_m2": 0.86, "asymmetry": 0.02}, "Te2": {"Vzz_1e21_V_per_m2": 3.9, "asymmetry": 0.39}}}, "ground_state": {"method": "r²SCAN+rVV10", "program": "dft", "energy_above_hull_meV_per_atom": 0, "magnetic_order": "none"}, "notes_on_the_results": {"notes": ["Where the asymmetry is near 1, Vzz's sign and axis say little."]}, "run_times": {"this_property": ["r²SCAN+rVV10 single point with electric field gradients (12 atoms, 96 k-points): 46 s on 4 vCPUs (Intel Xeon)."]}}